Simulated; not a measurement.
{"formula": "Mg14NiZn", "space_group": "P-6m2", "property": "orbital make-up of the electronic states", "method": {"name": "r²SCAN, with Löwdin's projections of the states", "program": "our DFT code", "known_error": "In our tests on 61 crystals, our DFT code and VASP agreed within 0.05 eV on a centre and 1 point on a share nine times in ten, but another choice of orbitals often changes a share by 10 to 60% of itself, and typically moves a centre by 0.1 eV, or by 0.3 for an early metal's d and 0.7 for a metal's p."}, "notes": ["Our DFT code projects the states on free atoms' orbitals, made orthogonal by Löwdin's method, and our own script averages over energy, so counts and shares are approximate.", "A shell's centre is the mean energy of the middle 80% of its filled states, over all its element's atoms, and its marks are the means around their 10% and 90% points. Its count includes its share of the bonds, so a formally empty shell has one too.", "In our tests against measurement (in arXiv:1505.05245 and arXiv:2007.11150), r²SCAN put the d states of Zn and Cd 1.6 to 3.2 eV too high.", "Energies are from the Fermi level, and states are counted down to −12 eV, or −17 for Zn 3d. A shell may have gaps between its marks, so its centre is a mean and needn't be a level. Weight in a distant band can pull a mark far out, and the centre too.", "Densities of states are of both spins, and are converged to about 5%, except beside narrow peaks and in dips. Those at the Fermi level are averaged over about 0.1 eV, so beside a steep edge they take in its tail."], "caution": "Some of these results are doubtful; see the notes after them.", "values": {"filled_shells": {"Ni 3d": {"electrons_per_atom": 9.1, "centre_eV": -1.25, "lower_mark_eV": -1.9, "upper_mark_eV": -0.7}, "Zn 3d": {"electrons_per_atom": 10.0, "centre_eV": -7.42, "lower_mark_eV": -7.5, "upper_mark_eV": -7.4}}, "states_at_the_fermi_level_per_eV_per_atom": 0.33, "mean_states_per_eV_per_atom_in_ranges_from_the_fermi_level": {"−1.5 to 0 eV": 0.64, "−0.3 to 0 eV": 0.31, "0 to 0.3 eV": 0.34, "0 to 1.5 eV": 0.39}, "shares_at_the_fermi_level_percent": {"Ni 3d": 9, "the rest": 91}, "states_at_the_fermi_level_per_eV_per_atom_of_its_element": {"Ni 3d": 0.49, "Zn 3d": 0.003}}, "structure": {"cell": {"a": 6.213, "c": 9.809}, "sites": [["Mg", "2g", 0, 0, 0.2526], ["Mg", "3j", 0.8347, 0.1653, 0], ["Mg", "3k", 0.8327, 0.1673, 0.5], ["Mg", "6n", 0.4931, 0.5069, 0.2437], ["Ni", "1c", "1/3", "2/3", 0], ["Zn", "1d", "1/3", "2/3", 0.5]], "relaxed_in": "r²SCAN", "starting_structure": "a calculated one from the Alexandria database"}, "ground_state": {"method": "r²SCAN", "program": "our DFT code", "energy_above_hull_meV_per_atom": 74, "magnetic_order": "none"}, "notes_on_the_results": {"notes": ["Within 1.5 eV of the Fermi level the density of states, per eV and atom and averaged over about 0.1 eV, is highest (1.39) at −1.35 eV. It stays above half of that from −1.58 to −1.23 eV, which reaches beyond those 1.5 eV. Within 1.5 eV of the Fermi level it is lowest (0.28) at −0.05 eV.", "The rest of the states lies in shells that aren't named, such as most elements' outer s, or in no orbital, as between the atoms. At the Fermi level it is so large that the named shells are a poor description. Most metals' empty p shells aren't projected on, so their neighbours' counts and shares take in part of that weight."]}, "run_times": {"this_property": ["Our DFT code, r²SCAN single point with density of states (16 atoms, 196 k-points, 1,008-point k-mesh for the density of states): 48 s on 16 vCPUs (Intel Xeon)."]}}